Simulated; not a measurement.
{"formula": "Sr2HfO4", "space_group": "P4_2/ncm", "property": "refractive index and optical absorption", "method": {"name": "r²SCAN by independent particles, moved to HSE06's gap, without excitons, local fields, phonons or spin–orbit coupling", "program": "dft", "known_error": "In our tests on 54 crystals with direct gaps over 1.2 eV, it missed the refractive index measured below the gap by 3% on average, while Abbe numbers were about a quarter too high, and absorption near the edge was often only half the measured."}, "notes": ["The remaining notes are on the crystal's structure and ground state.", "The gap in r²SCAN is typically 20 to 30% too narrow, by our tests."], "values": {"refractive_index_at_long_wavelengths": 1.89, "electronic_permittivity": 3.58, "refractive_index_at_589_nm": 1.92, "refractive_index_at_589_nm_by_polarisation": {"across c": 1.91, "along c": 1.94}, "birefringence_at_long_wavelengths": 0.022, "birefringence_at_589_nm": 0.023, "abbe_number": 43, "onset_of_direct_absorption_at_1_per_μm_eV": 5.86, "onset_above_band_gap_eV": 0.45, "onset_of_direct_absorption_at_10_per_μm_eV": 6.33, "direct_absorption_at_589_nm_per_μm": 0, "efficiency_of_an_ideal_solar_cell_0.5_μm_thick_by_direct_absorption_percent": 0.0}, "structure": {"origin_choice": 2, "cell": {"a": 5.821, "c": 12.575}, "sites": [["Sr", "8i", 0.0139, 0.0139, 0.1483], ["Hf", "4c", 0, 0, 0.5], ["O", "4a", 0.75, 0.25, 0], ["O", "4e", 0.25, 0.25, 0.4736], ["O", "8i", 0.0444, 0.0444, 0.6636]], "relaxed_in": "r²SCAN", "starting_structure": "a calculated one from the Materials Project"}, "ground_state": {"method": "r²SCAN", "program": "dft", "energy_above_hull_meV_per_atom": 11, "magnetic_order": "none"}, "notes_on_the_results": {"notes": ["Every transition is moved up by 1.03 eV, which makes the least direct gap 5.48 eV, as in HSE06. The band gap in HSE06 is 5.42 eV, and without phonons nothing is absorbed between the two.", "The transition across r²SCAN's least direct gap, at Γ, is weak: its Kane energy 2|p|²/m is 0.04 eV, as a mean over polarisations (0.06 across c and 0.00 along c). That is summed over the 3 transitions within about 0.03 eV of the lowest. The first transition at that point whose mean Kane energy is 1 eV or more lies 0.36 eV higher.", "Direct absorption that is under 1 per μm, but can still matter in a thick piece, begins at the least direct gap of 5.48 eV.", "The polarisations' onsets lie close together: their spread, from where one reaches 1 per μm to where all do, is 0.07 eV.", "Up to 12 eV, the mean ε₂, smoothed, has peaks of 6.4 at 7.4 eV and 4.3 at 9.5 eV.", "The onsets share the error of HSE06's gap. In our tests on crystals other than halides to which it gave 4 to 6 eV, HSE06 missed 14 measured band gaps by 0.4 eV on average, nearly always too narrow, and 28 edges of absorption by as much, either way."]}, "run_times": {"this_property": ["HSE06 single point with band energies (28 atoms, 16 k-points, bands at 1 k-point): 20 s on 16 vCPUs (AMD EPYC).", "r²SCAN single point with independent-particle optics, 2 runs (28 atoms, 75 k-points): 32 s (1 k-point for the optics, 110 empty bands) and 9.8 min (149 empty bands) on 4 vCPUs (AMD EPYC).", "Together these used 47 vCPU-minutes."]}}